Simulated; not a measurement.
{"formula": "Bi2S3", "space_group": "Pnma", "property": "relaxed structure and ground state", "method": {"name": "optB88-vdW", "program": "VASP 6.6.1", "in_general": "The crystal is relaxed with density functional theory in VASP, a plane-wave PAW code, using optB88-vdW, a nonlocal van der Waals functional, with spin. DFT starts from a learned potential's guess (PET-MAD or PET-OMat) where that lies near the starting structure, and from the starting structure too where the guess goes far. A few collinear magnetic orders are tried wherever a moment survives, and the relaxation keeps the starting symmetry unless such an order lowers it. All this is at 0 K, for perfectly ordered crystals, without zero-point energy, spin–orbit coupling or a Hubbard U. VASP gives the energies, forces and stresses, and our own optimiser moves the atoms and the cell, with the stress corrected for the finite cutoff.", "caveats": ["Spin–orbit coupling, which is left out, may narrow or close this gap. In our tests on 266 insulators with bismuth, pooled over methods from PBE and r²SCAN to hybrids and G₀W₀, it took 0.45 eV off the gap in the median, and up to 1.7."]}, "structure": {"cell": {"a": 11.406, "b": 4.026, "c": 11.153}, "sites": [["Bi", "4c", 0.0103, 0.25, 0.1738], ["Bi", "4c", 0.3382, 0.25, 0.9664], ["S", "4c", 0.0502, 0.25, 0.6297], ["S", "4c", 0.2157, 0.25, 0.3057], ["S", "4c", 0.3781, 0.25, 0.5569]], "relaxed_in": "optB88-vdW", "starting_structure": "a measured one from the Crystallography Open Database", "before_relaxation": {"space_group": "Pnma", "cell": {"a": 11.354, "b": 3.991, "c": 11.188}, "sites": [["Bi", "4c", 0.0167, 0.25, 0.1744], ["Bi", "4c", 0.3408, 0.25, 0.9659], ["S", "4c", 0.0492, 0.25, 0.6287], ["S", "4c", 0.2171, 0.25, 0.308], ["S", "4c", 0.3752, 0.25, 0.5575]]}}, "values": {"volume_Å3_per_atom": 25.61, "density_g_per_cm3": 6.67, "formation_energy_eV_per_atom": -0.435, "band_gap_eV": 1.29, "least_direct_gap_eV": 1.33, "magnetic_order": "none"}, "measured": ["Measured at an unlisted temperature: a = 11.354 Å, b = 3.991 Å and c = 11.188 Å (Kyono and Kimata, American Mineralogist 89, 932, 2004; COD 9003474). The relaxed volume is 1.0% larger. In the measured cell, the relaxed fractional coordinates put every atom within 0.08 Å of its measured place."], "notes_on_the_results": {"notes": ["Relaxed Bi₂S₃: space group Pnma, 20 atoms in the primitive cell, 25.61 Å³ per atom, 6.67 g/cm³", "Neighbours: Bi1 has 7 S at 2.72 to 3.37 Å. Bi2 has 7 S at 2.64 to 3.34 Å. S1 has 5 Bi (1 at 2.64, 2 at 3.00 and 2 at 3.06 Å). S2 has 4 Bi (2 at 2.76, 1 at 2.77 and 1 at 3.37 Å). S3 has 5 Bi (2 at 2.72, 1 at 2.98 and 2 at 3.34 Å).", "The strongest bonds, judged by their lengths, form layers, and the shortest contact between those is Bi–S at 3.34 Å.", "Formation energy: −0.435 eV per atom, from rhombohedral Bi (space group R-3m) and orthorhombic S₈ (space group Fddd).", "Magnetism: no moments survive from a start with parallel spins.", "Band gap (optB88-vdW): 1.29 eV, indirect, from a point near k = (0.33, 0, 0) to Γ. At their nearest, the two edges' k-points lie 0.18 Å⁻¹ apart. The least direct gap is 1.33 eV, at a point near k = (0, 0, 0.17). Spin–orbit coupling, which is left out, may narrow or close this gap. In our tests on 266 insulators with bismuth, pooled over methods from PBE and r²SCAN to hybrids and G₀W₀, it took 0.45 eV off the gap in the median, and up to 1.7. Here k is in the reciprocal axes of the conventional cell."]}, "run_times": {"this_calculation": ["VASP, optB88-vdW single point (20 atoms, 12 k-points, spin-polarised, light settings): 1.8 min on 32 vCPUs (AMD EPYC).", "The learned potential PET-OMat, finite-difference Hessian to precondition DFT's relaxation, 2 runs (20 atoms): 8 to 11 s each on 4 vCPUs (AMD EPYC).", "VASP, optB88-vdW relaxation, 2 runs (20 atoms): 6.4 min (40 k-points, 3 steps) and 7.7 min (12 k-points, 6 steps) on 32 vCPUs (AMD EPYC).", "VASP, optB88-vdW single point with band energies (20 atoms, 20 k-points, bands at 114 k-points): 7.8 min on 32 vCPUs (AMD EPYC).", "Together these used 13 vCPU-hours."]}}